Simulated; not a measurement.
{"formula": "Bi4SeS5", "space_group": "C2/m", "property": "large polarons", "method": {"name": "r²SCAN+rVV10, by Fröhlich's model and Feynman's solution of it, from the band masses, the Born charges and the vibrations at Γ, with the response to a field in r²SCAN", "program": "dft", "known_error": "In our tests on six simple semiconductors and halides, the electrons' coupling lay within 20% of the value that follows from measurements in five (listed by Devreese, arXiv:cond-mat/0004497) and was half of it in CuCl (whose measured phonon we took from memory), and holes, edges of d or f bands and compounds of Pb, Bi or Po weren't tested."}, "notes": ["Spin–orbit coupling is left out. Where an edge is made of the levels of Bi or Se, other than s levels, it can change that carrier's mass severalfold, and the other values change with the mass.", "Masses are in electron masses, at the polar phonons' energy from each band edge, and α is the Fröhlich coupling. The model leaves out short-range forces, which can trap a carrier whatever its α.", "Here k is in the reciprocal vectors of the cell that is given.", "The remaining notes are on the crystal's structure and ground state.", "The ground state's two gaps alone don't show whether spin–orbit coupling has inverted the bands.", "Without spin–orbit coupling, the gap in r²SCAN+rVV10 of a compound of Pb, Bi or Po can be far wider than the real one, as it is in PbTe and Bi₂Te₃.", "With spin–orbit coupling a gap in r²SCAN+rVV10 is usually too narrow, unless the bands are inverted, so it needn't be nearer the real one than the gap without."], "caution": "Some of these results are doubtful; see the notes after them.", "structure": {"cell": {"a": 17.618, "b": 4.066, "c": 8.15, "beta": 105.84}, "sites": [["Bi", "4i", 0.1827, 0, 0.1146], ["Bi", "4i", 0.4844, 0, 0.7229], ["Se", "2a", 0, 0, 0], ["S", "2c", 0, 0, 0.5], ["S", "4i", 0.3377, 0, 0.1353], ["S", "4i", 0.3327, 0, 0.6524]], "relaxed_in": "r²SCAN+rVV10", "starting_structure": "a calculated one from the Alexandria database"}, "values": {"electron_frohlich_coupling": 0.792, "electron_polaron_binding_meV": 19, "electron_polaron_mass_m_e": 0.26, "hole_frohlich_coupling": 1.44, "hole_polaron_binding_meV": 34, "hole_polaron_mass_m_e": 1.1, "mean_longitudinal_polar_phonon_meV": 23}, "ground_state": {"method": "r²SCAN+rVV10", "program": "dft", "energy_above_hull_meV_per_atom": 102, "magnetic_order": "none"}, "notes_on_the_results": {"notes": ["ε∞ is 15.29 and ε₀ is too large to be sure of, and 1/ε∞ − 1/ε₀, as a mean over directions, is 0.0606. The longitudinal polar modes that screen most lie between 13 and 34 meV.", "Electrons, at Γ: the conductivity mass is 0.21, and α uses ⟨√m⟩² = 0.27. Summed over the polar modes, α is 0.79, and with a mean phonon of 24 meV the length √(ħ/2mω) is 24.6 Å. The polaron is bound by 18.8 meV, and its mass is 0.26. With the band's anisotropy, the coupling is taken to add to the polaron's mass as α = 1.12 would in a round band. By direction and band, the masses run from about 0.12 to 2.4 or more, so one mass stands for them only roughly. Another valley at the zone-boundary point k = (0.5, 0.5, 0), 0.10 eV further from the gap, is left out.", "Holes, at a point near k = (0.04, 0.22, 0.48): the conductivity mass is 0.84, and α uses ⟨√m⟩² = 0.89. Summed over the polar modes, α is 1.44, and with a mean phonon of 23 meV the length √(ħ/2mω) is 13.5 Å. The polaron is bound by 34.2 meV, and its mass is 1.1. Another valley at a point near k = (1, 0.19, −0.5), 0.11 eV further from the gap, is left out.", "With so narrow a calculated gap, ε∞ and a light band's mass can be far off, and the polarons' values with them.", "Spin–orbit coupling more than halves the gap in r²SCAN+rVV10, so these values, which leave it out, may be far off."]}, "run_times": {"this_property": ["r²SCAN+rVV10 finite-difference Γ-point phonons with their ground state, 2 runs (10 atoms): 2.1 min (96 k-points) and 8.8 min (405 k-points) on 16 vCPUs (AMD EPYC).", "r²SCAN DFPT permittivity and Born charges with their ground state (10 atoms, 96 k-points, 1,024-point k-mesh for the density and further k-points of its own for the field's response): 3.9 min on 16 vCPUs (AMD EPYC).", "r²SCAN+rVV10 single point with band energies, 8 runs (10 atoms, 96 k-points): from 7 s (bands at 22 k-points) to 21 s (bands at 393 k-points) on 16 vCPUs (AMD EPYC), summing to 81 s.", "r²SCAN+rVV10 single point with band energies (10 atoms, 96 k-points, bands at 1 k-point): 15 s on 4 vCPUs (AMD EPYC).", "Together these used 4.3 vCPU-hours."]}}